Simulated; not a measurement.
{"subject": "A step of wet etching: the Si–Si bond of Si(SiH₃)₂(OH)–SiH₃, attacked in water by peracetic acid, as an oxidant, with 3 further water molecules", "context": "The cluster is a free molecule that stands for one site of silicon, with no lattice to hold it. The etchant is met in mixtures of HF, H₂O₂ and acetic acid. Clusters and etchants are crossed systematically, so this needn't be a workable etch, and one step's rate isn't a film's etch rate.", "cluster_smiles": "O[Si:1]([SiH3])([SiH3])[SiH3:2]", "etchant_smiles": "[OH:3][O:4]C(C)=O", "numbered_atoms": "1 is the centre, 2 leaves it, and 3 or an atom like it attacks, and parts from 4. Protons on N, O, S and halogens are free to move, so the names are of the starting forms.", "total_charge": 0, "method": {"search": "A learned potential (OrbMol-v2), with a correction for the solvent that we fitted to DFT, searched at random for the complexes, intermediates and saddles, with protons passing directly or by way of the other molecules. It kept only paths on which the named etchant breaks the named bond, though a water may bind the centre too, and which leave the cluster's other bonds whole. So an attack by another of the molecules, on another bond or on a capping group may be faster. Most of that search ran on a quicker network that we taught to copy the potential, which then refined the lowest. All structures are closed shells, so no path by way of radicals, or of the solid's own electrons and holes, was searched.", "structures_and_vibrations": "B3LYP-D4 in PySCF, in a C-PCM continuum of water with SMD's radii (but at least 2 Å for metals), then converged the lowest candidates, followed each saddle downhill to both its ends by relaxations in short steps, and gave the vibrations, by differences of its forces. Its basis is def2-SVP on H to F, and def2-TZVP on heavier atoms without the main groups' f functions, with diffuse functions on N, chalcogens and halogens. Every structure, vibration and energy here is from DFT or beyond. ", "energies": "Final energies are single points by PySCF, in the def2-TZVPD basis with density fitting, in SMD's continuum of water at 25 °C, with SMD18's radii for Br and I and at least 2 Å for each metal. Elements past Kr have def2's scalar-relativistic core potentials, and there is no other relativity, no spin–orbit coupling and no counterpoise correction. The second continuum is C-PCM, with 1.2 times the van der Waals radii (1.32 Å for H, and at least 2.4 Å for metals) and no surface tensions. The values in a vacuum are on the same structures. There most ions with two or more negative charges don't bind their last electrons, which only the basis holds in. CCSD(T) is a composite estimate of its basis limit in a vacuum, with ωB97M-V's solvation energy added: Hartree–Fock in quadruple zeta, MP2's correlation extrapolated from triple and quadruple zeta (both by PySCF), and Psi4's DLPNO-CCSD(T) less its local MP2 in triple zeta, with its normal cut-offs, but for a tight one on pairs and looser ones on triples. The bases are jun-cc-pV(n+d)Z for H, B to F and Al to Cl, cc-pwCVnZ for the d block, and aug-cc-pwCVnZ less its highest diffuse shell for the heavier p block, with core potentials from Cu on. The d block's outer cores and the heavier p block's d shells are correlated, and other cores are frozen. On 14 small reactions of ours, the local approximation was 0.014 eV (0.6% of their mean size) from canonical CCSD(T) on average, and at most 0.04 eV (3%), and bound every complex a little too weakly.", "charges_and_bond_orders": "Charges, Wiberg's bond orders (both in intrinsic atomic orbitals) and frontier levels are ωB97M-V's in SMD. Atoms are numbered by their lines in that point's own structure, and angles are in degrees.", "free_energies": "A free energy adds to each method's energy the zero-point and thermal terms of a rigid rotor and harmonic oscillator, with Grimme's free-rotor entropy for soft modes, at 1 mol/L. Each state is the lowest arrangement that was found for it, with no symmetry number or entropy of conformers, so values are for one bond. Changes of conformer and of hydrogen bonds, the moves of protons away from an intermediate's centre or within the reactants' and products' complexes, and a metal's uptake of water are all taken to be fast.", "barriers_and_rates": "The barrier is the largest rise in free energy along the path, from the separate reactants, their complex, or any intermediate that is reached before that rise's top. B3LYP-D4, with estimated thermal terms, judges which minima off the path are so reached. But where such a minimum seemed deep enough to raise the barrier, and its way in lay within about 30 kJ/mol of that top, ωB97M-V at 25 °C settles it for all methods. Every method's barrier is along the path that is lowest by ωB97M-V, which needn't be its own lowest. Rates are Eyring's, with no tunnelling or recrossing. The continuum is that of pure water at 25 °C at every temperature, which is a rough stand-in for a hot or concentrated bath, and its own entropy is counted in the energy. Bringing molecules together costs a gas's entropy here, so a barrier from the separate reactants probably grows too fast with temperature, by roughly 15 kJ/mol in 100 K, and these rates give no reliable activation energy."}, "known_errors": "These calculations missed their check against measurements, in every method. On 31 measured rates of molecules in water, ωB97M-V's barriers are 13 kJ/mol (17%) off on average, which is over a hundredfold in rate. It orders 49 of 53 clearly different pairs of molecules' rates rightly, but its differences are about as far off as the measured ones are large. Against 19 etch rates of Si, Ge and their compounds, each taken as one site's barrier, it's 27 kJ/mol (30%) off, and orders only 16 of 21 clear pairs rightly, so it doesn't predict selectivities. Its 22 activation energies are 30 kJ/mol (51%) too low on average. No molecule tested an oxidation, fluoride's attack on Si, or any bond of Si or Ge but Si–O, and nothing tested HfO₂, ZrO₂, a low-k film or any III–V compound but AlN. For Si–Si and Si–H bonds, ωB97M-V's barriers are 4 kJ/mol (5%) off on average against five etch rates of silicon, in baths with no oxidant. In our oxidations by peroxides, ωB97M-V is on average 14 kJ/mol (about 12% of the barrier) above CCSD(T) at 100 highest saddles whose O–O is over 1.7 Å, by up to 49, but on average level with it at 292 shorter ones. So a barrier with a long O–O is probably too high, and its choice between two mechanisms with unlike O–O lengths is unreliable. The products' complex is the lowest oxidised form that was found, which may lie further steps beyond the last saddle. In our own tests, three new searches in place of the one, with an earlier and less thorough way of following them up, moved 102 barriers by 4 kJ/mol (6%) on average, 13 of them by over 10, and by at most 26. Converging and vibrating the structures again in a triple-zeta basis on every atom moved 21 smaller cases' barriers by 1.2 kJ/mol (1.4%) on average, and by at most 4. The forces leave out the grid's response. Adding it, on a finer grid, moved 34 structures' free energies by 0.3 kJ/mol on average (0.4% of a typical barrier), and by at most 3.", "separate_reactants": {"about": "The zero of every level is the cluster alone at 1 mol/L, and the etchant together with its waters at 1 mol/L, each in the continuum.", "cluster": {"centre": "Si2", "centre's_charge": 0.52, "centre's_neighbours": [{"atoms": "Si2–Si5", "group": "SiH₃, which leaves", "length_ang": 2.355, "bond_order": 0.95, "charge": 0.36}, {"atoms": "Si2–O1", "group": "OH", "length_ang": 1.682, "bond_order": 0.74, "charge": -0.9, "hydrogen_bonds_accepted": 0, "angle_from_the_leaving_atom": 111}, {"atoms": "Si2–Si3", "group": "SiH₃", "length_ang": 2.348, "bond_order": 0.97, "charge": 0.39, "angle_from_the_leaving_atom": 110}, {"atoms": "Si2–Si4", "group": "SiH₃", "length_ang": 2.355, "bond_order": 0.95, "charge": 0.36, "angle_from_the_leaving_atom": 109}], "highest_filled_eV": -9.275, "lowest_empty_eV": 0.667}, "etchant_with_its_waters": {"molecules": "C₂H₄O₃ + 3 H₂O", "highest_filled_eV": -11.032}}, "mechanism": "oxidation in several steps", "lowest_path_found": [{"point": "the reactants' complex", "molecules": "Si₄H₁₀O + C₂H₄O₃ + 3 H₂O", "free_energy_at_25_C_kJ_per_mol": {"ωB97M-V": 21.7, "PBE0-D3(BJ)": 19.0, "r²SCAN-D4": 19.0, "LC-ωPBE-D3(BJ)": 22.2, "CCSD(T)": 23.4, "ωB97M-V in C-PCM": 27.8}, "energy_without_thermal_terms_by_ωB97M-V_kJ_per_mol": -39.0, "centre": "Si2", "centre's_charge": 0.51, "centre's_neighbours": [{"atoms": "Si2–Si5", "group": "SiH₃, which leaves", "length_ang": 2.356, "bond_order": 0.96, "charge": 0.35}, {"atoms": "Si2–O1", "group": "OH", "length_ang": 1.67, "bond_order": 0.74, "charge": -0.88, "hydrogen_bonds_accepted": 1, "angle_from_the_leaving_atom": 112}, {"atoms": "Si2–Si3", "group": "SiH₃", "length_ang": 2.349, "bond_order": 0.97, "charge": 0.38, "angle_from_the_leaving_atom": 110}, {"atoms": "Si2–Si4", "group": "SiH₃", "length_ang": 2.356, "bond_order": 0.95, "charge": 0.36, "angle_from_the_leaving_atom": 108}]}, {"point": "saddle 1", "what": "Between the two ends of its descents, Si2–O6 forms.", "unstable_mode_per_cm": "57i", "that_mode_mostly_changes": ["Si2–O6"], "free_energy_at_25_C_kJ_per_mol": {"ωB97M-V": 86.4, "PBE0-D3(BJ)": 85.9, "r²SCAN-D4": 77.8, "LC-ωPBE-D3(BJ)": 90.6, "CCSD(T)": 98.8, "ωB97M-V in C-PCM": 90.3}, "energy_without_thermal_terms_by_ωB97M-V_kJ_per_mol": 17.9, "centre": "Si2", "centre's_charge": 0.59, "centre's_neighbours": [{"atoms": "Si2–Si5", "group": "SiH₃, which leaves", "length_ang": 2.402, "bond_order": 0.89, "charge": 0.25}, {"atoms": "Si2–O1", "group": "OH", "length_ang": 1.717, "bond_order": 0.66, "charge": -0.83, "hydrogen_bonds_accepted": 1, "angle_from_the_leaving_atom": 100}, {"atoms": "Si2–Si3", "group": "SiH₃", "length_ang": 2.344, "bond_order": 0.94, "charge": 0.36, "angle_from_the_leaving_atom": 100}, {"atoms": "Si2–Si4", "group": "SiH₃", "length_ang": 2.359, "bond_order": 0.94, "charge": 0.35, "angle_from_the_leaving_atom": 97}, {"atoms": "Si2–O6", "group": "O(O)", "length_ang": 2.205, "bond_order": 0.21, "charge": -0.54, "hydrogen_bonds_accepted": 1, "angle_from_the_leaving_atom": 173}]}, {"point": "intermediate 1", "what": "an adduct", "molecules": "Si₄C₂H₁₃O₄⁻ + H₃O⁺ + 2 H₂O", "free_energy_at_25_C_kJ_per_mol": {"ωB97M-V": 78.0, "PBE0-D3(BJ)": 75.9, "r²SCAN-D4": 60.1, "LC-ωPBE-D3(BJ)": 88.9, "CCSD(T)": 86.2, "ωB97M-V in C-PCM": 86.0}, "energy_without_thermal_terms_by_ωB97M-V_kJ_per_mol": 13.0, "centre": "Si2", "centre's_charge": 0.71, "centre's_neighbours": [{"atoms": "Si2–Si5", "group": "SiH₃, which leaves", "length_ang": 2.378, "bond_order": 0.88, "charge": 0.31}, {"atoms": "Si2–O1", "group": "OH", "length_ang": 1.731, "bond_order": 0.63, "charge": -0.83, "hydrogen_bonds_accepted": 1, "angle_from_the_leaving_atom": 126}, {"atoms": "Si2–Si3", "group": "SiH₃", "length_ang": 2.354, "bond_order": 0.93, "charge": 0.31, "angle_from_the_leaving_atom": 116}, {"atoms": "Si2–Si4", "group": "SiH₃", "length_ang": 2.469, "bond_order": 0.79, "charge": 0.18, "angle_from_the_leaving_atom": 90}, {"atoms": "Si2–O6", "group": "O(O)", "length_ang": 1.866, "bond_order": 0.41, "charge": -0.53, "hydrogen_bonds_accepted": 1, "angle_from_the_leaving_atom": 82}]}, {"point": "saddle 2", "what": "Between the two ends of its descents, Si5–O6 forms, Si2–Si5 breaks and O6–O7 breaks.", "unstable_mode_per_cm": "288i", "that_mode_mostly_changes": ["O6–O7", "Si5–O6"], "free_energy_at_25_C_kJ_per_mol": {"ωB97M-V": 87.3, "PBE0-D3(BJ)": 79.6, "r²SCAN-D4": 52.7, "LC-ωPBE-D3(BJ)": 104.7, "CCSD(T)": 90.4, "ωB97M-V in C-PCM": 94.8}, "energy_without_thermal_terms_by_ωB97M-V_kJ_per_mol": 23.6, "centre": "Si2", "centre's_charge": 0.74, "centre's_neighbours": [{"atoms": "Si2–Si5", "group": "SiH₃, which leaves", "length_ang": 2.42, "bond_order": 0.79, "charge": 0.32}, {"atoms": "Si2–O1", "group": "OH", "length_ang": 1.734, "bond_order": 0.61, "charge": -0.84, "hydrogen_bonds_accepted": 1, "angle_from_the_leaving_atom": 133}, {"atoms": "Si2–Si3", "group": "SiH₃", "length_ang": 2.352, "bond_order": 0.93, "charge": 0.31, "angle_from_the_leaving_atom": 112}, {"atoms": "Si2–Si4", "group": "SiH₃", "length_ang": 2.445, "bond_order": 0.81, "charge": 0.21, "angle_from_the_leaving_atom": 89}, {"atoms": "Si2–O6", "group": "O(O)", "length_ang": 1.804, "bond_order": 0.47, "charge": -0.53, "hydrogen_bonds_accepted": 1, "angle_from_the_leaving_atom": 75}], "other_changing_bonds": [{"atoms": "Si5–O6", "length_ang": 2.614, "bond_order": 0.11}, {"atoms": "O6–O7", "length_ang": 1.558, "bond_order": 0.82}]}, {"point": "the products' complex", "molecules": "Si₄H₁₀O₂ + C₂H₄O₂ + 3 H₂O", "free_energy_at_25_C_kJ_per_mol": {"ωB97M-V": -505.3, "PBE0-D3(BJ)": -483.3, "r²SCAN-D4": -490.1, "LC-ωPBE-D3(BJ)": -497.9, "CCSD(T)": -508.7, "ωB97M-V in C-PCM": -506.3}, "energy_without_thermal_terms_by_ωB97M-V_kJ_per_mol": -565.4, "centre": "Si2", "centre's_charge": 1.04, "centre's_neighbours": [{"atoms": "Si2–Si5", "group": "SiH₃(O), which leaves", "length_ang": 3.146, "bond_order": 0, "charge": 1.02}, {"atoms": "Si2–O1", "group": "OH", "length_ang": 1.653, "bond_order": 0.78, "charge": -0.88, "hydrogen_bonds_accepted": 1}, {"atoms": "Si2–Si3", "group": "SiH₃", "length_ang": 2.353, "bond_order": 0.94, "charge": 0.34}, {"atoms": "Si2–Si4", "group": "SiH₃", "length_ang": 2.354, "bond_order": 0.93, "charge": 0.33}, {"atoms": "Si2–O6", "group": "O(Si)", "length_ang": 1.668, "bond_order": 0.68, "charge": -1.0, "hydrogen_bonds_accepted": 1}], "imaginary_modes_counted_as_real_per_cm": ["8i"]}], "barrier": {"at_25_C_kJ_per_mol": {"ωB97M-V": 87.3, "PBE0-D3(BJ)": 85.9, "r²SCAN-D4": 77.8, "LC-ωPBE-D3(BJ)": 104.7, "CCSD(T)": 98.8, "ωB97M-V in C-PCM": 94.8}, "range_over_the_methods_kJ_per_mol": 26.9, "that_range_as_percent_of_ωB97M-V's_barrier": 31, "by_ωB97M-V_it_runs": "from the separate reactants to saddle 2", "its_parts_by_ωB97M-V_kJ_per_mol": {"energy_in_a_vacuum": 21.4, "the_continuum": 2.2, "zero_point_energy": 4.4, "thermal_enthalpy": -2.8, "minus_T_times_entropy": 62.0}, "the_same_rise_by_the_structures'_B3LYP-D4_kJ_per_mol": 82.5}, "rates": [{"celsius": 25, "barrier_by_ωB97M-V_kJ_per_mol": 87.3, "log10_of_the_rate_per_second_with_1_mol_per_L_of_etchant": {"ωB97M-V": -2.5, "PBE0-D3(BJ)": -2.2, "r²SCAN-D4": -0.8, "LC-ωPBE-D3(BJ)": -5.6, "CCSD(T)": -4.5, "ωB97M-V in C-PCM": -3.8}, "log10_of_the_dilute_rate_constant_from_the_separate_reactants_by_ωB97M-V_L_per_mol_s": -2.5}, {"celsius": 80, "barrier_by_ωB97M-V_kJ_per_mol": 98.7, "log10_of_the_rate_per_second_with_1_mol_per_L_of_etchant": {"ωB97M-V": -1.7, "PBE0-D3(BJ)": -1.6, "r²SCAN-D4": -0.4, "LC-ωPBE-D3(BJ)": -4.3, "CCSD(T)": -3.5, "ωB97M-V in C-PCM": -2.8}}], "another_path": {"mechanism": "oxidation in one step", "points": ["the reactants' complex", {"point": "saddle 3", "what": "Between the two ends of its descents, Si2–O6 forms, Si5–O6 forms, Si2–Si5 breaks, O6–O7 breaks, H28 moves from O6 to O11 and H30 moves from O11 to O12.", "unstable_mode_per_cm": "436i", "that_mode_mostly_changes": ["O6–O7", "Si5–O6", "Si2–O6"], "free_energy_at_25_C_kJ_per_mol": {"ωB97M-V": 98.1, "PBE0-D3(BJ)": 84.9, "r²SCAN-D4": 57.5, "LC-ωPBE-D3(BJ)": 114.5, "CCSD(T)": 102.0, "ωB97M-V in C-PCM": 109.3}, "energy_without_thermal_terms_by_ωB97M-V_kJ_per_mol": 39.3, "centre": "Si2", "centre's_charge": 0.74, "centre's_neighbours": [{"atoms": "Si2–Si5", "group": "SiH₃, which leaves", "length_ang": 2.407, "bond_order": 0.79, "charge": 0.32}, {"atoms": "Si2–O1", "group": "OH", "length_ang": 1.701, "bond_order": 0.68, "charge": -0.88, "hydrogen_bonds_accepted": 1, "angle_from_the_leaving_atom": 124}, {"atoms": "Si2–Si3", "group": "SiH₃", "length_ang": 2.366, "bond_order": 0.91, "charge": 0.32, "angle_from_the_leaving_atom": 119}, {"atoms": "Si2–Si4", "group": "SiH₃", "length_ang": 2.443, "bond_order": 0.8, "charge": 0.21, "angle_from_the_leaving_atom": 90}, {"atoms": "Si2–O6", "group": "O(O)", "length_ang": 1.865, "bond_order": 0.44, "charge": -0.54, "hydrogen_bonds_accepted": 1, "angle_from_the_leaving_atom": 76}], "other_changing_bonds": [{"atoms": "Si5–O6", "length_ang": 2.66, "bond_order": 0.12}, {"atoms": "O6–O7", "length_ang": 1.597, "bond_order": 0.79}, {"atoms": "O11–H30", "length_ang": 1.466, "bond_order": 0.23}, {"atoms": "O12–H30", "length_ang": 1.051, "bond_order": 0.61}]}, "the products' complex"], "barrier_at_25_C_kJ_per_mol": {"ωB97M-V": 98.1, "PBE0-D3(BJ)": 84.9, "r²SCAN-D4": 57.5, "LC-ωPBE-D3(BJ)": 114.5, "CCSD(T)": 102.0, "ωB97M-V in C-PCM": 109.3}}, "net_reaction": {"about": "That bond's reaction with the neutral reagent, between separate molecules in the continuum with no explicit water, each at 1 mol/L but for water, which is pure. The path's own products may differ from these, as by taking up water. Against eight measured equilibria, ωB97M-V's net reactions are 28 kJ/mol (109%) too favourable for the four in which HF replaces a borate's OH, and 6 (47%) off on average for the rest.", "smiles": "CC(=O)OO + O[Si]([SiH3])([SiH3])[SiH3] >> CC(=O)O + O[Si]([SiH3])([SiH3])O[SiH3]", "free_energy_at_25_C_kJ_per_mol": {"ωB97M-V": -520.6, "PBE0-D3(BJ)": -490.3, "r²SCAN-D4": -497.4, "LC-ωPBE-D3(BJ)": -510.2, "CCSD(T)": -526.4, "ωB97M-V in C-PCM": -520.9}, "energy_without_thermal_terms_by_ωB97M-V_kJ_per_mol": -527.3}, "other_saddles_or_held_points": {"about": "These are the structures' own B3LYP-D4 energies, with no thermal terms, above the reactants' complex. None is on the paths above.", "list": [{"between": ["intermediate 1", "an adduct"], "is_a_saddle": true, "energy_kJ_per_mol": 69.2, "changing_bonds_ang": ["O–H 1.15", "O–H 1.27"]}, {"between": ["the reactants' complex", "an adduct"], "is_a_saddle": true, "energy_kJ_per_mol": 91.8, "changing_bonds_ang": ["Si–O 2.48"]}]}, "starts_in_the_search": 7865, "series": ["Si–SiH₃, with OH or SiH₃ on the centre, in which what changes is the number of SiH₃ groups on the centre", "Si(OH)–SiH₃, with SiH₃ or GeH₃ on the centre, in which what changes is the number of GeH₃ groups on the centre", "M(OH) with three M′H₃ groups, one of which leaves, in which what changes is the elements M and M′", "Si(SiH₃)(OH)R–SiH₃, in which what changes is the group R on the centre", "Si(SiH₃)₂(OH)–SiH₃ with each etchant"], "structures_ang": {"the separate cluster": ["O 1.769 0.957 -0.796", "Si 0.400 0.199 -0.180", "Si 0.738 -2.098 -0.523", "Si 0.139 0.630 2.121", "Si -1.545 0.896 -1.312", "H 1.812 1.925 -0.749", "H 1.955 -2.570 0.191", "H -0.440 -2.839 0.001", "H 0.890 -2.403 -1.970", "H 1.317 0.153 2.893", "H -0.026 2.088 2.373", "H -1.073 -0.075 2.619", "H -1.761 2.358 -1.143", "H -2.724 0.178 -0.758", "H -1.449 0.602 -2.767"], "the reactants' complex": ["O -0.055 0.935 -0.352", "Si 0.829 1.597 0.900", "Si 3.091 1.297 0.344", "Si 0.367 3.896 1.123", "Si 0.369 0.552 2.961", "O -2.356 -3.085 -1.284", "O -0.955 -3.164 -1.004", "C -0.612 -2.632 0.195", "C 0.865 -2.758 0.411", "O -1.407 -2.116 0.951", "O 0.351 -0.340 -2.708", "O -2.297 -0.877 -2.713", "O -2.617 0.243 -0.171", "H -1.031 0.747 -0.230", "H 3.414 -0.149 0.214", "H 3.945 1.881 1.413", "H 3.418 1.968 -0.943", "H 0.636 4.618 -0.150", "H -1.058 4.122 1.490", "H 1.223 4.485 2.188", "H 0.993 1.358 4.047", "H 0.915 -0.827 3.032", "H -1.097 0.496 3.208", "H -1.333 -0.667 -2.851", "H 1.317 -1.775 0.206", "H 1.316 -3.504 -0.254", "H 1.051 -3.008 1.464", "H 0.674 0.289 -3.370", "H 0.323 0.168 -1.859", "H -2.723 -0.837 -3.582", "H -2.695 -0.050 -1.105", "H -2.392 -2.273 -1.883", "H -2.468 -0.591 0.316"], "saddle 1": ["O -0.029 1.349 -1.448", "Si -0.676 1.534 0.132", "Si -2.756 0.561 0.605", "Si 0.845 1.712 1.926", "Si -1.316 3.848 0.039", "O -0.170 -0.607 -0.030", "O 0.162 -1.222 1.214", "C 1.376 -1.767 1.217", "C 1.702 -2.413 2.527", "O 2.138 -1.730 0.256", "O 0.677 -1.960 -3.541", "O 1.844 -0.350 -1.959", "O -1.177 -2.443 -1.666", "H -0.082 2.121 -2.030", "H -3.795 1.560 0.994", "H -3.258 -0.130 -0.616", "H -2.685 -0.442 1.701", "H 2.101 0.947 1.703", "H 0.241 1.250 3.206", "H 1.234 3.137 2.123", "H -2.443 4.156 -0.894", "H -1.790 4.248 1.400", "H -0.221 4.803 -0.315", "H 1.182 -2.768 -3.723", "H 2.033 -3.445 2.339", "H 2.543 -1.863 2.979", "H 0.845 -2.407 3.211", "H 1.434 -1.010 -2.647", "H -0.062 -2.230 -2.927", "H 1.123 0.353 -1.785", "H 1.906 -0.866 -1.089", "H -2.080 -2.168 -1.887", "H -0.848 -1.758 -1.015"], "intermediate 1": ["O -1.776 0.220 0.232", "Si -0.861 -1.202 -0.140", "Si -0.488 -1.699 -2.411", "Si -2.834 -2.676 0.041", "Si 0.299 -2.577 1.415", "O 0.675 -0.161 0.054", "O 0.644 1.104 -0.705", "C 1.844 1.530 -1.108", "C 3.035 0.651 -0.919", "O 1.862 2.651 -1.608", "O 1.097 1.272 2.360", "O -1.030 2.368 1.408", "O -0.285 4.053 -0.396", "H -2.739 0.126 0.192", "H -0.187 -3.153 -2.544", "H -1.705 -1.443 -3.237", "H 0.636 -0.957 -3.048", "H -3.172 -3.109 1.435", "H -2.656 -3.950 -0.724", "H -4.106 -2.077 -0.485", "H -0.225 -2.313 2.787", "H -0.038 -3.994 1.094", "H 1.784 -2.486 1.496", "H -1.367 1.536 0.905", "H 2.846 -0.339 -1.360", "H 3.211 0.500 0.156", "H 3.909 1.124 -1.381", "H 1.067 0.597 1.640", "H 0.959 0.780 3.184", "H -0.728 3.052 0.704", "H -0.190 2.034 1.886", "H 0.056 4.884 -0.030", "H 0.466 3.657 -0.895"], "saddle 2": ["O -1.826 0.265 0.049", "Si -0.900 -1.176 -0.221", "Si -0.586 -1.724 -2.487", "Si -2.791 -2.665 0.210", "Si 0.463 -2.544 1.239", "O 0.614 -0.228 0.037", "O 0.681 1.152 -0.684", "C 1.913 1.534 -0.985", "C 3.052 0.587 -0.791", "O 2.026 2.684 -1.415", "O 0.889 1.238 2.391", "O -1.135 2.397 1.294", "O -0.190 4.093 -0.397", "H -2.788 0.166 -0.001", "H -0.228 -3.167 -2.610", "H -1.829 -1.525 -3.287", "H 0.495 -0.943 -3.153", "H -2.983 -3.009 1.654", "H -2.623 -3.972 -0.494", "H -4.114 -2.123 -0.242", "H 0.194 -2.171 2.659", "H -0.021 -3.946 1.070", "H 1.942 -2.579 1.070", "H -1.446 1.580 0.755", "H 2.844 -0.363 -1.303", "H 3.160 0.361 0.281", "H 3.972 1.042 -1.173", "H 0.905 0.566 1.671", "H 0.684 0.746 3.201", "H -0.759 3.085 0.630", "H -0.344 2.037 1.832", "H 0.122 4.913 0.019", "H 0.605 3.690 -0.818"], "the products' complex": ["O 0.093 -0.263 -1.298", "Si -0.797 1.056 -0.852", "Si -2.176 1.570 -2.688", "Si 0.610 2.797 -0.124", "Si -3.258 0.818 1.095", "O -1.745 0.611 0.447", "O 2.260 -0.438 2.034", "C 2.954 -0.310 0.928", "C 4.362 0.164 1.137", "O 2.488 -0.539 -0.193", "O -0.156 -1.279 1.925", "O -0.406 -3.660 0.630", "O -1.022 -2.712 -1.863", "H 0.950 -0.440 -0.823", "H -1.331 1.982 -3.840", "H -2.981 0.383 -3.080", "H -3.098 2.686 -2.351", "H 1.392 2.370 1.066", "H 1.553 3.193 -1.203", "H -0.212 3.979 0.247", "H -3.546 -0.362 1.939", "H -4.248 0.926 -0.004", "H -3.284 2.052 1.914", "H 0.446 -4.118 0.556", "H 4.838 -0.397 1.954", "H 4.943 0.071 0.212", "H 4.326 1.223 1.440", "H 1.295 -0.766 1.891", "H -0.739 -0.663 1.440", "H -0.237 -2.148 1.452", "H -0.636 -3.394 -0.296", "H -0.661 -1.804 -1.725", "H -1.978 -2.587 -1.969"], "saddle 3": ["O 0.296 -0.194 -1.402", "Si -0.480 1.034 -0.517", "Si 0.541 3.167 -0.571", "Si -2.050 1.421 -2.348", "Si -2.315 0.652 0.994", "O 0.342 0.563 1.089", "O 1.902 0.788 1.353", "C 2.720 -0.109 0.837", "C 4.145 0.112 1.273", "O 2.375 -1.026 0.097", "O -0.017 -1.971 2.040", "O -1.545 -3.198 0.461", "O -1.088 -2.424 -1.857", "H 1.049 -0.596 -0.905", "H 1.892 3.077 -1.200", "H -0.242 4.138 -1.388", "H 0.728 3.778 0.776", "H -2.902 0.251 -2.731", "H -3.006 2.541 -2.084", "H -1.328 1.810 -3.601", "H -2.146 0.350 2.440", "H -3.156 -0.433 0.412", "H -3.101 1.916 0.904", "H -1.344 -2.875 -0.538", "H 4.279 1.074 1.782", "H 4.414 -0.706 1.961", "H 4.797 0.048 0.390", "H 0.128 -1.042 1.719", "H -0.418 -1.885 2.920", "H -0.922 -2.676 1.128", "H -2.465 -2.957 0.669", "H -0.520 -3.049 -2.335", "H -0.560 -1.580 -1.768"]}, "run_times": ["search by a learned potential (OrbMol-v2) plus a model of solvation (33 atoms): 921 s on 32 vCPUs (AMD EPYC).", "convergence of saddles, with the descents to their ends, by B3LYP-D4 in C-PCM water, in PySCF, 5 runs (33 atoms): 732 to 1,674 s each on 16 vCPUs (AMD EPYC, Intel Xeon).", "relaxation of the lowest candidates by B3LYP-D4 in C-PCM water, in PySCF, 4 runs (33 atoms): 74 to 853 s each on 16 vCPUs (AMD EPYC).", "vibrations by B3LYP-D4 in C-PCM water, in PySCF, 6 runs (33 atoms): 1,010 to 1,227 s each on 32 vCPUs (AMD EPYC, Intel Xeon).", "search by a learned potential (OrbMol-v2) plus a model of solvation, 3 runs (15 to 18 atoms): 21 to 634 s each on 16 vCPUs (AMD EPYC).", "relaxation of the lowest candidates by B3LYP-D4 in C-PCM water, in PySCF, 5 runs (8 to 18 atoms): 30 to 246 s each on 4 vCPUs (AMD EPYC).", "vibrations by B3LYP-D4 in C-PCM water, in PySCF, 3 runs (15 to 18 atoms): 125 to 214 s each on 16 vCPUs (AMD EPYC, Intel Xeon).", "search by a learned potential (OrbMol-v2) plus a model of solvation, 2 runs (8 to 9 atoms): 22 to 279 s each on 4 vCPUs (AMD EPYC).", "vibrations by B3LYP-D4 in C-PCM water, in PySCF, 2 runs (8 to 9 atoms): 50 to 58 s each on 4 vCPUs (AMD EPYC).", "def2-TZVPD single points in PySCF, in four functionals in SMD water, and in ωB97M-V also in C-PCM and a vacuum, 6 runs (33 atoms): 773 to 1,244 s each on 8 vCPUs (AMD EPYC, Intel Xeon).", "def2-TZVPD single points in PySCF, in four functionals in SMD water, and in ωB97M-V also in C-PCM and a vacuum, 5 runs (8 to 18 atoms): 44 to 325 s each on 4 vCPUs (AMD EPYC)."]}